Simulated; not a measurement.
{"fragment": "CH2CHO", "formula": "C2H3O", "face": "Ir(111)", "about": "Part of a network of reactions for the thermal atomic layer deposition of Ir on itself. The slab was cut from the crystal at rev-vdW-DF2's lattice (a = 3.859 Å), and is 11.1 Å thick, with its lowest 67% of atoms held. In rev-vdW-DF2's tests of this slab with Cl, CO and an adatom, a finer k-mesh than the energies' moved an energy of adsorption by up to 0.02 eV (1.0%), a wider cell (where the site was the same) by 0.05 eV (2.3%), and more held layers by 0.06 eV (2.9%), where the percentages are of those energies' mean size.", "method": "Plane-wave PAW DFT. rev-vdW-DF2 made the structures and vibrations, from starts that learned potentials proposed, and r²SCAN+rVV10, optB88-vdW and RPBE are single points on those structures. optB88-vdW is close kin to rev-vdW-DF2, so their agreement shows little, and RPBE has no dispersion, so it binds large fragments too weakly. A star marks what is adsorbed. Each fragment is alone in its cell on a clean face, where a film that grows is crowded and rough. Energies are electronic, with no zero-point energy unless they say so. The slab is Ir96, with its lowest 64 atoms held, in a cell of 1.03 nm² by 27.5 Å, with a dipole correction. Its k-mesh is 2×2 shifted for structures and 3×3 shifted for energies, which are extrapolated from a Gaussian smearing of 0.2 eV. Each energy had a search for lower electronic states. rev-vdW-DF2's also tested for a magnet, and the other methods have spin only where it found one. Free molecules and solids were relaxed in rev-vdW-DF2 too, in cells and meshes of their own, and each method has one cutoff for them and the slab. Atoms count as bonded within 1.22 times the sum of their covalent radii plus 0.1 Å, and hollows of different stacking aren't told apart. Wavenumbers are with the slab held still, so by the reduced mass the stretch of a bond to one of its atoms is too low, by up to about half where that atom is much the lighter.", "search": "The learned potential PET-MAD relaxed 112 starts, which were made by docking it at random sites. It then tried 64 changes to the lowest. Another learned potential relaxed 144 more starts. DFT relaxed 5 of the proposed structures.", "known_errors": ["Against 9 binding energies of H, O and small molecules on Ru, Rh and Ir, derived from measurements, the mean absolute error was 0.33 eV (29% of the mean size) in rev-vdW-DF2, 0.49 (43%) in r²SCAN+rVV10, 0.33 (29%) in optB88-vdW and 0.29 (25%) in RPBE. In rev-vdW-DF2, all of them were too strong. RPBE's error is mostly that of NH₃ and two alkanes, which it binds too weakly or not at all. In rev-vdW-DF2, 7 differences between them of over 0.2 eV (0.61 on average) were 25% off, and 100% had the right sign. So rev-vdW-DF2 missed our pass mark (0.2 eV and 25%, with differences under 50% off and 85% right in sign). Trends between faces are barely tested. No measured case had a halogen, a precursor or a large ligand, or was on Mo or a compound.", "A random 75 early fragments were searched again, about three times as hard and from another seed. In rev-vdW-DF2 that found a state over 0.1 eV lower (3% of a mean formation energy) in 6 of them, by at most 0.8 eV. The larger ones among them had had about 50 to 65 starts on PET-MAD, where later ones have 112."], "formation_energy_eV": {"reaction": "2 CH4(g) + H2O(g) → CH2CHO* + 3.5 H2(g)", "rev-vdW-DF2": 1.9, "r²SCAN+rVV10": 1.94, "optB88-vdW": 1.89, "RPBE": 3.04, "range": "1.15 eV, 52% of their mean size (0.05 eV without RPBE)", "signs": "agree"}, "in_rev-vdW-DF2": {"bonded": "C to 1 Ir; O to 1 Ir", "bonds_to_the_slab_Å": {"C1–Ir(s)": [2.17], "O6–Ir(s)": [2.08]}, "own_bonds_Å": {"C1–H2": 1.09, "C1–H3": 1.09, "C1–C4": 1.43, "C4–H5": 1.13, "C4–O6": 1.3}, "bader_charge_e": -0.3, "bader_charges_e": {"C1": -0.1, "H2": 0.07, "H3": 0.06, "C4": 0.65, "H5": 0.05, "O6": -1.02}, "work_function_eV": {"clean": 5.75, "with_it": 5.31}, "d_band_centre_of_the_bonded_atoms_when_clean_eV": -2.13, "largest_move_of_a_slab_atom_Å": 0.13, "wavenumbers_cm-1": "99 121 160 281 396 439 500 769 815 945 954 1123 1219 1352 1415 2643 3014 3100", "poses_and_their_eV_above_it_on_the_structures_mesh": [["C to 1 Ir; O to 1 Ir", 0.0], ["C to 1 Ir (×2); O to 1 Ir", 0.03], ["C to 1 Ir; O to 1 Ir", 0.04], ["C to 1 Ir (×2); O to 1 Ir", 0.09], ["C to 2 Ir; H to 1 Ir; C to 1 Ir; O to 1 Ir", 0.25]], "structure_Å": "C1 0.00 0.00 2.29; H2 -0.91 -0.48 2.67; H3 0.94 -0.40 2.69; C4 -0.07 1.42 2.13; H5 0.89 2.01 2.19; O6 -1.18 2.10 2.11; Ir(s) 0.05 -0.07 0.12; Ir(s) -1.36 2.35 0.06"}, "run_times": ["a search for a fragment's poses with the learned potential PET-MAD (102 atoms): 646 s on 16 vCPUs (AMD EPYC).", "relaxations with a learned potential, and not DFT (102 atoms): 19 s on one shared H100.", "rev-vdW-DF2 relaxation of a slab, 6 runs (96 to 102 atoms): 58 to 312 s each on 16 vCPUs (AMD EPYC, Intel Xeon).", "rev-vdW-DF2 single point on a slab, with a search for lower electronic states, 3 runs (96 to 102 atoms): 30 to 1,103 s each on 16 vCPUs (AMD EPYC, Intel Xeon).", "r²SCAN+rVV10 single point on a slab, with a search for lower electronic states, 2 runs (96 to 102 atoms): 206 to 404 s each on 16 vCPUs (AMD EPYC).", "optB88-vdW single point on a slab, with a search for lower electronic states, 2 runs (96 to 102 atoms): 52 to 112 s each on 16 vCPUs (AMD EPYC).", "RPBE single point on a slab, with a search for lower electronic states, 2 runs (96 to 102 atoms): 39 to 100 s each on 16 vCPUs (AMD EPYC).", "rev-vdW-DF2 force constants of an adsorbate by finite differences in the DFT code (102 atoms): 1,197 s on 16 vCPUs (AMD EPYC)."]}